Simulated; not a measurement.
{"formula": "YPtGa2", "space_group": "Cmcm", "property": "relaxed structure and formation energy", "method": {"name": "r²SCAN", "program": "dft", "known_error": "On alloys and other crystals with few anions or none in our tests, it missed measured formation enthalpies by 0.05 eV per atom and volumes by 1.5% on average. Its competing phases and elements may have used one too. Put on one zero, their energies agreed within 0.13 meV per atom in nine of ten, but about one magnetic run in fifty ended in another state."}, "notes": ["A learned potential took the relaxation's first steps, and DFT finished it. No distortion of lower symmetry was looked for, except any that an order of spins or orbitals brings, so the crystal may be unstable against one.", "The values with spin–orbit coupling rest on a further run, with no atom moved. All the others leave it out.", "The hull is built from a list of measured and predicted phases of these elements, in the same method. Most of those were relaxed by a learned potential and then loosely by DFT, which in a few left the potential's cell as it was.", "In our tests the cohesive energies of 22 transition metals missed by 0.4 eV per atom on average, and a compound carries its elements' errors in proportion.", "The states at the Fermi level are averaged over about 0.1 eV.", "The formation energy is relative to hcp Y (ferromagnetic in r²SCAN, unlike the real metal; the moments lower that metal by about 40 meV per Y atom), fcc Pt and α-Ga.", "Our list of phases has no other structure of this formula, so none was compared."], "values": {"formation_energy_eV_per_atom": -1.016, "energy_above_hull_meV_per_atom": 0, "cohesive_energy_eV_per_atom": 4.89, "band_gap_eV": 0.0, "states_at_fermi_level_per_eV_per_atom": 0.35, "unenhanced_sommerfeld_coefficient_mJ_per_K2_per_mol_of_atoms": 0.82, "density_g_per_cm3": 9.6, "volume_Å3_per_atom": 18.32, "magnetic_order": "none", "formation_energy_with_spin_orbit_eV_per_atom": -1.008, "band_gap_with_spin_orbit_eV": 0.0, "states_at_fermi_level_with_spin_orbit_per_eV_per_atom": 0.34, "dimensions_of_bonding": 3, "is_polar": false, "nearest_neighbours_Å": {"Ga–Ga": 2.6, "Pt–Ga": 2.63, "Y–Pt": 2.93}, "neighbours": {"Y": "3 Pt (1 at 2.93 and 2 at 3.06 Å) and 10 Ga (4 at 3.00, 2 at 3.15 and 4 at 3.36 Å)", "Pt": "6 Ga (2 at 2.63 and 4 at 2.64 Å) and 3 Y (1 at 2.93 and 2 at 3.06 Å)", "Ga": "2 Ga at 2.60 and 2.74 Å, 3 Pt (1 at 2.63 and 2 at 2.64 Å) and 5 Y (2 at 3.00, 1 at 3.15 and 2 at 3.36 Å) [2 more Ga at 3.34 Å]"}, "shortest_distances_of_other_pairs_Å": {"Y–Y": 3.74}, "lowest_mixture_of_other_formulas": [{"formula": "Y2Pt3Ga5", "space_group": "Cmc2_1", "share_of_atoms": 0.625, "formation_energy_eV_per_atom": -0.972, "structure_is_from": "Alexandria"}, {"formula": "YGa2", "space_group": "P6/mmm", "share_of_atoms": 0.188, "formation_energy_eV_per_atom": -0.773, "structure_is_from": "the Materials Project"}, {"formula": "YPtGa", "space_group": "Pnma", "share_of_atoms": 0.188, "formation_energy_eV_per_atom": -1.203, "structure_is_from": "the Materials Project"}], "energy_above_that_mixture_meV_per_atom": -38}, "structure": {"cell": {"a": 4.364, "b": 10.134, "c": 6.627}, "sites": [["Y", "4c", 0, 0.0859, 0.25], ["Pt", "4c", 0, 0.7971, 0.25], ["Ga", "8f", 0, 0.3695, 0.0536]], "relaxed_in": "r²SCAN", "before_relaxation": {"source": "a calculated one from the Alexandria database", "space_group": "Cmcm", "cell": {"a": 4.412, "b": 10.217, "c": 6.71}, "sites": [["Y", "4c", 0, 0.0857, 0.25], ["Pt", "4c", 0, 0.7974, 0.25], ["Ga", "8f", 0, 0.3696, 0.0523]]}}, "notes_on_the_results": {"notes": ["The relaxed crystal is itself among the listed phases, one built by analogy with a form of YPdGa₂.", "No lower state came from starting with parallel spins."]}, "run_times": {"relaxation_and_ground_state": ["The learned potential PET-MAD, first guess at the structure, which DFT may not use (8 atoms): 9 s on 4 vCPUs (Intel Xeon).", "r²SCAN single point, 5 runs (8 atoms): from 10 s (240 k-points, light settings) to 20 s (600 k-points) on 4 vCPUs (AMD EPYC), summing to 76 s.", "r²SCAN relaxation (8 atoms, 300 k-points, 5 steps): 8 s on 16 vCPUs (AMD EPYC).", "r²SCAN single point with band energies (8 atoms, 288 k-points, bands at 262 k-points): 10 s on 16 vCPUs (AMD EPYC).", "r²SCAN single point with density of states (8 atoms, 144 k-points, 1,152-point k-mesh for the density of states): 24 s on 4 vCPUs (AMD EPYC).", "r²SCAN+SOC single point with density of states (8 atoms, 144 k-points, 1,152-point k-mesh for the density of states): 21 s on 16 vCPUs (AMD EPYC).", "Together these used 18 vCPU-minutes."]}}